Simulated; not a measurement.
{"formula": "CuAl2", "space_group": "I4/mcm", "property": "relaxed structure and ground state", "method": {"name": "HSEsol", "program": "dft", "in_general": "The crystal is relaxed with density functional theory in a plane-wave PAW code, using HSEsol, a hybrid of PBEsol with a quarter of exact exchange at short range, with spin. DFT starts from a learned potential's guess (PET-MAD or PET-OMat) where that lies near the starting structure, and from the starting structure too where the guess goes far. A few collinear magnetic orders are tried wherever a moment survives, and the relaxation keeps the starting symmetry unless such an order lowers it. All this is at 0 K, for perfectly ordered crystals, without zero-point energy, spin–orbit coupling, a Hubbard U or long-range dispersion forces. Here r²SCAN relaxes each crystal first and searches its magnetic orders. HSEsol then relaxes it again on a coarser k-mesh, and its energy is corrected to the usual mesh by the change that r²SCAN shows between the two. In HSE06, where we tested it, that leaves an error of about 2 meV per atom in an insulator, and up to 20 in a metal. Where both functionals give a crystal no moments and a gap of over 0.15 eV, and r²SCAN shows that the coarser mesh displaces its structure, that is corrected in the same way.", "caveats": ["HSEsol keeps HSE06's screening length, which HSE06's authors chose partly by its agreement with 13 solids' measured band gaps."]}, "notes": ["HSEsol began from r²SCAN's result, and ran on a coarser k-mesh. Its energy is corrected to the usual mesh by the change that r²SCAN shows between the two, which in a metal leaves it uncertain by 5 to 20 meV per atom."], "structure": {"cell": {"a": 6.044, "c": 4.73}, "sites": [["Cu", "4a", 0, 0, 0.25], ["Al", "8h", 0.1593, 0.6593, 0]], "relaxed_in": "HSEsol", "starting_structure": "a measured one from the Crystallography Open Database", "before_relaxation": {"space_group": "I4/mcm", "cell": {"a": 6.067, "c": 4.877}, "sites": [["Cu", "4a", 0, 0, 0.25], ["Al", "8h", 0.1581, 0.6581, 0]]}}, "values": {"volume_Å3_per_atom": 14.4, "density_g_per_cm3": 4.52, "formation_energy_eV_per_atom": -0.162, "band_gap_eV": 0.0, "magnetic_order": "none"}, "measured": ["Measured at an unlisted temperature: a = 6.067 Å and c = 4.877 Å (Meetsma et al., Journal of Solid State Chemistry, 1989; COD 9012196). The relaxed volume is 3.8% smaller. In the measured cell, the relaxed fractional coordinates put every atom within 0.01 Å of its measured place."], "notes_on_the_results": {"notes": ["Relaxed CuAl₂: space group I4/mcm, 6 atoms in the primitive cell, 14.40 Å³ per atom, 4.52 g/cm³", "Neighbours: Cu has 2 Cu at 2.37 Å and 8 Al at 2.56 Å. Al has 4 Cu at 2.56 Å and 7 Al (1 at 2.72, 2 at 2.83 and 4 at 3.05 Å).", "Formation energy: −0.162 eV per atom, from fcc Cu (space group Fm-3m) and fcc Al (space group Fm-3m).", "Magnetism: no moments. No lower state with moments came from a search in r²SCAN.", "r²SCAN had relaxed the crystal to 14.40 Å³ per atom.", "Band gap (HSEsol): none, so it is a metal."]}, "run_times": {"this_calculation": ["r²SCAN single point, 7 runs (6 atoms): from 3 s (5×5×5 k-mesh) to 10 s (11×11×11 k-mesh) on 4 vCPUs (Intel Xeon), summing to 48 s.", "r²SCAN relaxation (6 atoms, 8×8×8 k-mesh, 6 steps): 8 s on 4 vCPUs (Intel Xeon).", "r²SCAN relaxation (6 atoms, 11×11×11 k-mesh, 7 steps): 7 s on 16 vCPUs (Intel Xeon).", "HSEsol relaxation (6 atoms, 5×5×5 k-mesh, 4 steps): 66 s on 16 vCPUs (Intel Xeon).", "Together these used 23 vCPU-minutes."]}}